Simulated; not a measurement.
{"formula": "CeNiC2", "space_group": "Amm2", "property": "the elastic constants, and the bulk, shear and Young's moduli, in a hybrid", "method": {"name": "small strains in a hybrid, starting from the crystal as relaxed in PBE0", "program": "dft", "run_in": "PBE0", "in_general": "The crystal is strained slightly along each independent direction, in the hybrid that relaxed it and its own magnetic order. Each cell's atoms are relaxed on a coarse k-mesh, and r²SCAN's change of stress on a fine one corrects for that, except in a magnetic or correlated insulator, or where a strain nearly closes r²SCAN's gap. The moduli are Hill's means at 0 K. The DFT code relaxes the crystal and each strained cell's atoms, and gives the stresses. Our own scripts combine them and fit the constants.", "caveats": ["The DFT code strained the relaxed crystal in PBE0. Its largest moment is 0.97 μB. Its stresses are corrected for a coarse k-mesh by runs of r²SCAN."]}, "caution": "Some of these results are doubtful; see the notes after them.", "values": {"bulk_modulus_in_GPa": 148, "shear_modulus_in_GPa": 94, "Young's_modulus_in_GPa": 232}, "structure": {"cell": {"a": 3.875, "b": 4.527, "c": 6.119}, "sites": [["Ce", "2a", 0, 0, 0], ["Ni", "2b", 0.5, 0, 0.3928], ["C", "4e", 0.5, 0.149, 0.6985]], "relaxed_in": "PBE0", "starting_structure": "a calculated one from the Materials Project"}, "notes_on_the_results": {"notes": ["The DFT code strained the relaxed crystal in PBE0. Its largest moment is 0.97 μB. Its stresses are corrected for a coarse k-mesh by runs of r²SCAN. r²SCAN has next to no gap there, so a second coarse mesh checks that correction. With unscreened exchange a metal's shear constants may be further off.", "Elastic constants in GPa (atoms relaxed under strains of about 2%, x along a and y in the plane of a and b): C₁₁ = 210, C₁₂ = 80.8, C₁₃ = 78.3, C₂₂ = 321, C₂₃ = 117, C₃₃ = 282, C₄₄ = 128, C₅₅ = 88.8, C₆₆ = 81.3.", "A polycrystal, by Hill's mean: bulk modulus 148 GPa, shear modulus 93.7 GPa, Young's modulus 232 GPa, Poisson's ratio 0.24.", "With 180 k-points on the coarse mesh in place of 144, the bulk and shear moduli are 148 and 92.4 GPa, and single strains' stiffnesses move by up to 7%.", "Held at PBE0's lattice and not its own, and with its atoms relaxed, r²SCAN gives a bulk modulus of 128 GPa and a shear modulus of 81.7 GPa."], "on_the_method": {"caveats": ["r²SCAN has next to no gap there, so a second coarse mesh checks that correction. With unscreened exchange a metal's shear constants may be further off.", "With 180 k-points on the coarse mesh in place of 144, the bulk and shear moduli are 148 and 92.4 GPa, and single strains' stiffnesses move by up to 7%."]}}, "run_times": {"this_calculation": ["r²SCAN relaxation in a fixed cell for the elastic constants, 10 runs (8 atoms, 15×15×15 k-mesh, spin-polarised): from 12 min (5 steps) to 70 min (6 steps) on 16 vCPUs, summing to 4.9 h.", "PBE0 relaxation in a fixed cell for the elastic constants, 7 runs (8 atoms, 144 k-points, spin-polarised): from 17 min (4 steps) to 3.0 h (6 steps) on 16 vCPUs, summing to 7.1 h.", "r²SCAN single point for the elastic constants, 19 runs (8 atoms, spin-polarised): from 1.8 min (144 k-points) to 6.5 min (180 k-points) on 4 vCPUs (AMD EPYC), summing to 64 min.", "r²SCAN single point for the elastic constants, 7 runs (8 atoms, 15×15×15 k-mesh, spin-polarised): 5.1 to 17 min each on 16 vCPUs, summing to 65 min.", "PBE0 single point for the elastic constants, 6 runs (8 atoms, 180 k-points, spin-polarised): 22 to 73 min each on 16 vCPUs, summing to 3.8 h.", "Together these used 275 vCPU-hours."]}}